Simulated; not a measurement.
{"formula": "C6H4Au2Cl6N2S2", "space_group": "C2/c", "property": "band gap", "method": {"name": "HSE06, without phonons or spin–orbit coupling, but for the values that name the coupling", "program": "dft", "known_error": ""}, "notes": ["The change that spin–orbit coupling makes to the gap is from HSE06 made self-consistent with it.", "Coordinates of k are in the reciprocal axes of the conventional cell."], "values": {"band_gap_eV": 2.44, "gap_type": "indirect, but nearly direct", "valence_top_at": "zone-boundary point k = (0, 1, 0)", "conduction_bottom_at": "Γ", "least_direct_gap_eV": 2.46, "least_direct_gap_at": "Γ", "band_gap_with_spin_orbit_eV": 2.5, "least_direct_gap_with_spin_orbit_eV": 2.52}, "structure": {"cell": {"a": 9.18, "b": 16.217, "c": 10.536, "beta": 94.53}, "sites": [["Au", "4c", 0.25, 0.25, 0], ["Au", "4e", 0, 0.2428, 0.25], ["C", "8f", 0.0737, 0.0702, 0.2788], ["C", "8f", 0.1654, 0.0078, 0.3186], ["C", "8f", 0.2292, 0.3553, 0.648], ["N", "8f", 0.136, 0.1473, 0.2999], ["H", "8f", 0.1448, 0.0577, 0.8172], ["H", "8f", 0.1626, 0.3014, 0.6252], ["S", "8f", 0.1713, 0.4531, 0.62], ["Cl", "8f", 0.0314, 0.1882, 0.9336], ["Cl", "8f", 0.1501, 0.3768, 0.9508], ["Cl", "8f", 0.1661, 0.3407, 0.3154]], "relaxed_in": "r²SCAN+rVV10", "starting_structure": "a measured one from the Crystallography Open Database"}, "ground_state": {"method": "r²SCAN+rVV10", "program": "dft", "energy_above_hull_meV_per_atom": 163, "band_gap_eV": 1.64, "band_gap_with_spin_orbit_eV": 1.68, "magnetic_order": "none"}, "run_times": {"this_property": ["HSE06 single point with band energies (44 atoms, 18 k-points, bands at 4 k-points): 60 s on 32 vCPUs (Intel Xeon).", "HSE06 single point with band energies (44 atoms, 6 k-points, bands at 1 k-point): 45 s on 16 vCPUs (Intel Xeon).", "HSE06+SOC single point with band energies (44 atoms, 6 k-points, bands at 1 k-point): 3.2 min on 32 vCPUs (Intel Xeon).", "Together these used 2.4 vCPU-hours."]}}